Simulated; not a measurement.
{"formula": "Sr8CaMg2", "space_group": "C2/m", "property": "Bader charges", "method": {"name": "r²SCAN, with Bader's analysis of the density", "program": "our DFT code", "known_error": "In our tests on over 100 crystals, our DFT code's and VASP's mean charges of an element differed by 0.01 e in the median, and by about 0.3 e at most, in perchlorates, where our DFT code's match a calculation with all the electrons."}, "notes": ["Sites are numbered by element in the order of the structure's list, and are given only where an element's atoms differ by 0.05 e or more.", "A Bader charge is not an oxidation state: in a salt it's usually smaller, and in an alloy it also counts how the atoms share the space.", "Our own script averages the atoms' charges, and gives any maximum of the density on a bond between two like atoms of a non-metal or metalloid to those atoms.", "Electrons between the atoms, as in an electride, count as an atom's unless the density has a maximum there."], "caution": "The crystal's structure or ground state is in some doubt; see the notes after the results.", "structure": {"cell": {"a": 19.529, "b": 6.206, "c": 9.612, "beta": 114.71}, "sites": [["Sr", "4i", 0.1121, 0, 0.4729], ["Sr", "4i", 0.1852, 0, 0.9382], ["Sr", "4i", 0.3423, 0, 0.7656], ["Sr", "4i", 0.449, 0, 0.2633], ["Ca", "2a", 0, 0, 0], ["Mg", "4i", 0.2819, 0, 0.3436]], "relaxed_in": "r²SCAN", "starting_structure": "a calculated one from the Alexandria database"}, "values": {"mean_charges_e": {"Sr": 0.75, "Ca": -1.41, "Mg": -2.29}, "charges_of_unlike_sites_e": {"Sr1": 0.93, "Sr2": 0.56, "Sr3": 0.89, "Sr4": 0.61}, "mean_basin_volumes_Å3": {"Sr": 37.0, "Ca": 81.8, "Mg": 75.8}}, "ground_state": {"method": "r²SCAN", "program": "our DFT code", "energy_above_hull_meV_per_atom": 57, "magnetic_order": "ferromagnetic", "kind_of_order_is_decided_in_this_method": false}, "notes_on_the_results": {"notes": ["The remaining notes are on the crystal's structure and ground state.", "The magnetic order is undecided, since no order with opposed spins was tried. DFT often gives a metal weak moments that the real one lacks, so this one's may not be real."]}, "run_times": {"this_property": ["Our DFT code, r²SCAN single point with Bader charges, 2 runs (11 atoms, 200 k-points, spin-polarised): 6.5 to 26 min each on 16 vCPUs (Intel Xeon)."]}}